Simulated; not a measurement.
{"formula": "Ag2SnBi", "space_group": "Pbcm", "property": "optical response and colour of a metal", "method": {"name": "r²SCAN+rVV10", "program": "dft", "known_error": "In our tests on 21 metals, its reflectance near 633 nm missed the measured one by 4 percentage points in the median, but by 19 to 28 in copper, TiN and AuAl₂, and in an earlier test by 38 in VN."}, "notes": ["The spectrum is that of independent particles, without local fields or spin–orbit coupling. The free electrons' damping isn't calculated, but taken as 0.1 eV. The transitions between bands are smeared by 0.1 eV, and their lifetimes, which would smooth peaks and dips, are left out.", "A reflectance is a flat surface's at normal incidence, and the colour is that of its mirror reflection in daylight. They and ε are means over polarisations. The film is free-standing and has that mean ε, and the sunlight is AM1.5G. The sphere is far smaller than the wavelength, and a value for a range is a mean over photon energy.", "r²SCAN+rVV10 puts the filled d bands of Ag too high, so any transitions from them begin too low, in a true metal by some tenths of an eV.", "The lowest plasmon is taken as the first energy at which ε₁ rises through zero with an ε₂ under 2, or under 5 if that zero is sharp. The strongest peak of energy loss can lie far higher. Over 8 eV ε₁ often grazes zero, so the plasmon can be many eV wide, and another zero could have counted. Its energy hasn't been tested against measurement."], "values": {"unscreened_plasma_energy_of_free_electrons_eV": 5.78, "least_unscreened_plasma_energy_over_polarisations_eV": 5.47, "polarisation_of_plasmon_and_onset": "along b", "lowest_plasmon_eV": 11.4, "interband_onset_eV": null, "reflectance_percent": {"450 nm": 75, "550 nm": 77, "633 nm": 79, "650 nm": 79}, "permittivity_at_633_nm": {"ε1": -22, "ε2": 17}, "interband_ε2": {"0.5 eV": 142, "0.75 eV": 86, "1 eV": 53, "1.25 eV": 36, "1.5 eV": 27, "2 eV": 16, "3 eV": 6.6, "5 eV": 4.3}, "plasmonic_quality_−ε1/ε2_at_633_nm": 1.3, "colour_CIELAB": {"L*": 91, "a*": 0, "b*": 2, "C*": 2}, "sunlight_absorbed_by_an_opaque_piece_percent": 20, "daylight_through_a_10_nm_film_percent": 23, "width_of_hyperbolic_range_eV": 0.0, "absorption_of_a_small_sphere_in_water_um2_per_um3": {"400 to 700 nm": 13, "700 to 1350 nm": 2.2}, "mean_interband_ε2_from_800_to_2500_nm": 63}, "structure": {"cell": {"a": 9.049, "b": 7.601, "c": 5.567}, "sites": [["Ag", "4c", 0.1252, 0.25, 0], ["Ag", "4c", 0.6522, 0.25, 0], ["Sn", "4d", 0.1103, 0.5813, 0.25], ["Bi", "4d", 0.385, 0.0944, 0.25]], "relaxed_in": "r²SCAN+rVV10", "starting_structure": "a calculated one from the Alexandria database"}, "ground_state": {"method": "r²SCAN+rVV10", "program": "dft", "energy_above_hull_meV_per_atom": 97, "magnetic_order": "none"}, "notes_on_the_results": {"notes": ["The free electrons' plasma energy is 5.78 eV (5.5 along a, 6.2 along b and 5.7 along c). The plasmon is given for light polarised along b, where the crystal conducts best. With the transitions between bands, the lowest plasmon lies at 11.40 eV, where that polarisation's ε₁ rises through zero and ε₂, with the free electrons' part, is 1.1.", "Up to 8 eV, the mean ε₂ of the transitions between bands has a local peak of 5.2 at 5.5 eV. For light polarised along b, the ε₂ of the transitions between bands is already over 1 at 0.3 eV, the lowest energy that is looked at, so no onset is given. A clear window, in which it stays under 1 just above the plasmon, is looked for only where the plasmon lies under 5 eV.", "At 633 nm, depending on the polarisation, it reflects 80% along a, 80% along b and 77% along c, a contrast of 3 points.", "The absorption of a small sphere of it in water has no strong, clear peak between 0.5 and 5 eV, but rises to 109 μm² per μm³ by 5 eV. The sphere's plasmon needs ε₁ near −3.5 and a small ε₂."]}, "run_times": {"this_property": ["r²SCAN+rVV10 single point with independent-particle optics (16 atoms, 160 k-points, 80-point k-mesh for the optics, 243 bands, k·p interpolation between the k-points): 2.0 min on 16 vCPUs (Intel Xeon)."]}}